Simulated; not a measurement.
{"formula": "Cs2RbKF4", "space_group": "P2/m", "property": "effective masses", "method": {"name": "r²SCAN without spin–orbit coupling or phonons, as the bare bands' conductivity masses, averaged over each edge's carriers at 300 K", "program": "The DFT code and BoltzTraP2 26.3.1", "known_error": "We have no test on bands as narrow as its holes', whose masses depend strongly on the functional, and whose real carriers often hop as small polarons, while in our tests the electrons' masses of 12 semiconductors were 8% off HSE06's."}, "notes": ["A carrier's mass is the harmonic mean over directions.", "The distance to the next band is the least at one k-point, among the states within 0.1 eV of the edge.", "Coordinates of k are in the reciprocal axes of the conventional cell.", "The remaining notes are on the crystal's structure and ground state.", "The gap of a halide in r²SCAN is typically 25 to 35% too narrow, by our tests."], "values": {"electron_mass_mₑ": 0.46, "electron_masses_by_direction_mₑ": {"along b": 0.44, "along a": 0.45, "normal to the ab plane": 0.5}, "electron_density_of_states_mass_mₑ": 0.46, "effective_density_of_conduction_states_at_300_K_per_cm3": 7.8e+18, "conduction_bottom_at": "Γ", "distance_to_the_next_conduction_band_eV": 0.26, "hole_mass_mₑ": 4.0, "hole_masses_by_direction_mₑ": {"along b": 2.9, "along [101]": 3.3, "along [10−1]": 8.8}, "hole_density_of_states_mass_mₑ": 9.2, "effective_density_of_valence_states_at_300_K_per_cm3": 7e+20, "valence_top_at": "zone-boundary point k = (0.5, 0.5, −0.5)", "distance_to_the_next_valence_band_eV": 0.01}, "structure": {"cell": {"a": 7.029, "b": 4.058, "c": 7.059, "beta": 109.35}, "sites": [["Cs", "1a", 0, 0, 0], ["Cs", "1e", 0.5, 0.5, 0], ["Rb", "1f", 0, 0.5, 0.5], ["K", "1g", 0.5, 0, 0.5], ["F", "2m", 0.2495, 0, 0.7275], ["F", "2n", 0.2645, 0.5, 0.2752]], "relaxed_in": "r²SCAN", "starting_structure": "a calculated one from the Alexandria database"}, "ground_state": {"method": "r²SCAN", "program": "dft", "energy_above_hull_meV_per_atom": 17, "magnetic_order": "none"}, "run_times": {"this_property": ["r²SCAN single point with band energies (8 atoms, 54 k-points, bands at 78 k-points): 15 s on 4 vCPUs (Intel Xeon).", "r²SCAN single point with band energies, 4 runs (8 atoms, 54 k-points): from 6 s (bands at 265 k-points) to 7 s (bands at 320 k-points) on 16 vCPUs, summing to 26 s.", "BoltzTraP2, band interpolation and Boltzmann transport (8 atoms, 11 bands, 600 irreducible k-points): 7 s on 4 vCPUs (AMD EPYC).", "Together these used 8.4 vCPU-minutes."]}}